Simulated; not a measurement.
{"formula": "Ca6GaN5", "space_group": "P6_3/mcm", "property": "relaxed structure and formation energy", "method": {"name": "r²SCAN", "program": "dft", "known_error": "On compounds other than oxides and halides in our tests, it missed measured formation enthalpies by 0.06 eV per atom and volumes by 1.6% on average. Its competing phases and elements may have used one too. Put on one zero, their energies agreed within 0.13 meV per atom in nine of ten, but about one magnetic run in fifty ended in another state."}, "notes": ["A learned potential took the relaxation's first steps, and DFT finished it. No distortion of lower symmetry was looked for, except any that an order of spins or orbitals brings, so the crystal may be unstable against one.", "The hull is built from a list of measured and predicted phases of these elements, in the same method. Most of those were relaxed by a learned potential and then loosely by DFT, which in a few left the potential's cell as it was.", "A label such as N1 counts that element's sites, in the structure's order.", "The formation energy is relative to fcc Ca, α-Ga and N₂ molecules.", "Our list of phases has no other structure of this formula, so none was compared."], "structure": {"cell": {"a": 6.287, "c": 12.131}, "sites": [["Ca", "12k", 0.4099, 0, 0.1228], ["Ga", "2a", 0, 0, 0.25], ["N", "4d", "1/3", "2/3", 0], ["N", "6g", 0.7036, 0, 0.25]], "relaxed_in": "r²SCAN", "before_relaxation": {"source": "a calculated one from the Materials Project", "space_group": "P6_3/mcm", "cell": {"a": 6.301, "c": 12.168}, "sites": [["Ca", "12k", 0.4093, 0, 0.1228], ["Ga", "2a", 0, 0, 0.25], ["N", "4d", "1/3", "2/3", 0], ["N", "6g", 0.7036, 0, 0.25]]}}, "values": {"formation_energy_eV_per_atom": -0.975, "energy_above_hull_meV_per_atom": 0, "cohesive_energy_eV_per_atom": 4.25, "band_gap_eV": 1.07, "gap_is_direct": false, "least_direct_gap_eV": 1.19, "density_g_per_cm3": 3.04, "volume_Å3_per_atom": 17.3, "magnetic_order": "none", "dimensions_of_bonding": 3, "is_polar": false, "nearest_neighbours_Å": {"Ga–N": 1.86, "Ca–N": 2.41}, "neighbours": {"Ca": "5 N (1 at 2.41, 2 at 2.42 and 2 at 2.77 Å) [CaN₅ square pyramid]", "Ga": "3 N at 1.86 Å [GaN₃ trigonal plane]", "N1": "6 Ca at 2.42 Å", "N2": "1 Ga at 1.86 Å and 6 Ca (2 at 2.41 and 4 at 2.77 Å)"}, "shortest_distances_of_other_pairs_Å": {"Ca–Ga": 3.0, "Ca–Ca": 3.09}, "lowest_mixture_of_other_formulas": [{"formula": "Ca3GaN3", "space_group": "P6_3/m", "share_of_atoms": 0.583, "formation_energy_eV_per_atom": -0.964, "structure_is_from": "the Materials Project"}, {"formula": "Ca3N2", "space_group": "Ia-3", "share_of_atoms": 0.417, "formation_energy_eV_per_atom": -0.953, "structure_is_from": "the Materials Project"}], "energy_above_that_mixture_meV_per_atom": -16}, "notes_on_the_results": {"notes": ["Through its 5 N, Ca shares a face with 1 Ca, edges with 5 Ca and 1 Ga, and corners with 12 Ca (Ca–N–Ca 107 to 160°) and 1 Ga. Through its 3 N, Ga shares edges with 6 Ca, and corners with 6 Ca.", "The relaxed crystal is itself among the listed phases, one from the Materials Project, and the Materials Project or the COD lists a sample in its space group.", "No moments survive from a start with parallel spins.", "The band gap is indirect, from K to Γ. The least direct gap lies at Γ.", "At its size, the gap in r²SCAN is typically 20 to 40% too narrow, by our tests, and can be under half the real one."]}, "run_times": {"relaxation_and_ground_state": ["r²SCAN single point, 2 runs (24 atoms): 16 s (108 k-points) and 23 s (32 k-points, spin-polarised) on 4 vCPUs (AMD EPYC).", "r²SCAN relaxation (24 atoms, 32 k-points, 4 steps): 17 s on 4 vCPUs (AMD EPYC).", "r²SCAN single point with band energies (24 atoms, 32 k-points, bands at 40 k-points): 10 s on 16 vCPUs (AMD EPYC).", "r²SCAN single point with band energies, 2 runs (24 atoms, 32 k-points): 14 s (bands at 12 k-points) and 15 s (bands at 8 k-points) on 4 vCPUs (AMD EPYC).", "Together these used 8.3 vCPU-minutes."]}}